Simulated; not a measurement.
{"formula": "Rb3Ag2CaCl9", "space_group": "P-3m1", "property": "relaxed structure and formation energy", "method": {"name": "r²SCAN+rVV10", "program": "dft"}, "notes": ["A learned potential took the relaxation's first steps, and DFT finished it. No distortion of lower symmetry was looked for, except any that an order of spins or orbitals brings, so the crystal may be unstable against one.", "The hull is built from a list of measured and predicted phases of these elements, in the same method. Most of those were relaxed by a learned potential and then loosely by DFT, which in a few left the potential's cell as it was.", "In our tests the cohesive energies of 22 transition metals missed by 0.4 eV per atom on average, and a compound carries its elements' errors in proportion.", "The states at the Fermi level are averaged over about 0.1 eV.", "A label such as Rb1 counts that element's sites, in the structure's order.", "The formation energy is relative to bcc Rb, fcc Ag, fcc Ca and Cl₂ molecules.", "Our list of phases has no other structure of this formula, so none was compared."], "caution": "Some of these results are doubtful; see the notes after them.", "structure": {"cell": {"a": 7.267, "c": 8.953}, "sites": [["Rb", "1a", 0, 0, 0], ["Rb", "2d", "1/3", "2/3", 0.3341], ["Ag", "2d", "1/3", "2/3", 0.8439], ["Ca", "1b", 0, 0, 0.5], ["Cl", "3e", 0.5, 0, 0], ["Cl", "6i", 0.1697, 0.8303, 0.6752]], "relaxed_in": "r²SCAN+rVV10", "before_relaxation": {"source": "a calculated one from the Alexandria database", "space_group": "P-3m1", "cell": {"a": 7.414, "c": 9.134}, "sites": [["Rb", "1a", 0, 0, 0], ["Rb", "2d", "1/3", "2/3", 0.3337], ["Ag", "2d", "1/3", "2/3", 0.8429], ["Ca", "1b", 0, 0, 0.5], ["Cl", "3e", 0.5, 0, 0], ["Cl", "6i", 0.1693, 0.8307, 0.6747]]}}, "values": {"formation_energy_eV_per_atom": -1.743, "energy_above_hull_meV_per_atom": 49, "cohesive_energy_eV_per_atom": 3.27, "band_gap_eV": 0.0, "states_at_fermi_level_per_eV_per_atom": 0.3, "unenhanced_sommerfeld_coefficient_mJ_per_K2_per_mol_of_atoms": 0.71, "density_g_per_cm3": 3.37, "volume_Å3_per_atom": 27.3, "magnetic_order": "none", "dimensions_of_bonding": 3, "is_polar": false, "nearest_neighbours_Å": {"Ag–Cl": 2.52, "Ca–Cl": 2.65, "Rb–Cl": 3.61}, "neighbours": {"Rb1": "12 Cl (6 at 3.61 and 6 at 3.63 Å) [RbCl₁₂ cuboctahedron]", "Rb2": "12 Cl (6 at 3.63, 3 at 3.65 and 3 at 3.68 Å) [RbCl₁₂ cuboctahedron]", "Ag": "6 Cl (3 at 2.52 and 3 at 2.55 Å) [AgCl₆ octahedron]", "Ca": "6 Cl at 2.65 Å [CaCl₆ octahedron]", "Cl1": "2 Ag at 2.52 Å (180° apart) and 4 Rb (2 at 3.63 and 2 at 3.65 Å)", "Cl2": "1 Ag at 2.55 Å, 1 Ca at 2.65 Å and 4 Rb (1 at 3.61, 2 at 3.63 and 1 at 3.68 Å)"}, "lowest_mixture_of_other_formulas": [{"formula": "RbAgCl3", "space_group": "Pm-3m", "share_of_atoms": 0.667, "formation_energy_eV_per_atom": -1.366, "structure_is_from": "the Materials Project"}, {"formula": "RbCaCl3", "space_group": "Pnma", "share_of_atoms": 0.333, "formation_energy_eV_per_atom": -2.646, "structure_is_from": "Alexandria"}], "energy_above_that_mixture_meV_per_atom": 49}, "notes_on_the_results": {"notes": ["Through its 6 Cl, Ag shares corners with 3 Ag (Ag–Cl–Ag 180°) and 3 Ca. Through its 6 Cl, Ca shares corners with 6 Ag. That count leaves out Rb.", "No lower state came from starting with parallel or opposed spins. The first, coarse run had moments, which died in the relaxation.", "Its Fermi level lies about 0.2 eV below a gap of about 4.1 eV, with 2 holes between them for every 15 atoms.", "By the formula's charges, there are holes on its Ag or its anions, which r²SCAN+rVV10 may spread too far. So the real crystal may have moments or a gap, as most other salts with such holes do in our calculations."], "on_the_method": {"known_error": "On compounds with a large volume per atom in our tests, it missed measured formation enthalpies by 0.06 eV per atom and volumes by 1.7% on average. Its competing phases and elements may have used any of our builds. Put on one zero, their energies agreed within 0.13 meV per atom in nine of ten, but about one magnetic run in fifty ended in another state."}}, "run_times": {"relaxation_and_ground_state": ["The learned potential PET-MAD, first guess at the structure, which DFT may not use (15 atoms): 22 s on 4 vCPUs (AMD EPYC).", "r²SCAN+rVV10 single point, 2 runs (15 atoms): 17 s (4×4×4 k-mesh, light settings) and 25 s (36 k-points, spin-polarised) on 4 vCPUs (Intel Xeon).", "r²SCAN+rVV10 single point, 14 runs: from 5 s (15 atoms, 4×4×4 k-mesh, spin-polarised, light settings) to 36 s (30 atoms, 32 k-points, spin-polarised, light settings) on 16 vCPUs (Intel Xeon), summing to 4.3 min.", "r²SCAN+rVV10 relaxation, 2 runs (15 atoms, 5×5×5 k-mesh, spin-polarised, 5 steps): 15 to 24 s each on 16 vCPUs (Intel Xeon).", "r²SCAN+rVV10 single point with band energies (15 atoms, 144 k-points, bands at 74 k-points): 25 s on 16 vCPUs (Intel Xeon).", "Together these used 90 vCPU-minutes."]}}